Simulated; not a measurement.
{"formula": "LiCl", "space_group": "Fm-3m", "property": "the optical frequencies, with the atoms that move in each", "method": {"name": "lattice dynamics at Γ, starting from the crystal as relaxed in optB88-vdW", "program": "VASP 6.6.1", "run_in": "optB88-vdW", "as_run": ["VASP calculated the vibrations at Γ from displacements in optB88-vdW, for the relaxed crystal."], "in_general": "The harmonic frequencies at the zone centre of the primitive cell are calculated in the ground state's own method and magnetic order, for a metal or an insulator. They leave out the longitudinal shift, anharmonicity and the rest of the zone, so they can't show that a crystal is stable. Against 15 or more crystals' measurements, r²SCAN's and HSE06's highest frequency was typically 2 or 3% off, more if soft. Our DFT code gives the force constants, or VASP the forces on displaced atoms, from which our own scripts take them. The scripts impose the crystal's symmetry and the acoustic sum rule, and find the modes."}, "notes": ["VASP calculated the vibrations at Γ from displacements in optB88-vdW, for the relaxed crystal."], "structure": {"cell": {"a": 5.105}, "sites": [["Li", "4a", 0, 0, 0], ["Cl", "4b", 0.5, 0.5, 0.5]], "relaxed_in": "optB88-vdW", "starting_structure": "a measured one from the Crystallography Open Database"}, "values": {"lowest_optical_vibration_at_Γ_in_cm⁻¹": 194, "highest_vibration_at_Γ_without_the_longitudinal_shift_in_cm⁻¹": 194}, "notes_on_the_results": {"notes": ["Optical vibrations at Γ in cm⁻¹: 194 (×3). Its kinetic energy is 84% Li and 16% Cl. In a polar crystal these are the transverse frequencies.", "Each element's frequency in cm⁻¹, if one of its atoms moved in every primitive cell, all in step, with the other atoms held, as a root mean square over sites and directions: Li 177 and Cl 78. That leaves out the forces between an atom and its own copies, the nearest 3.6 Å away, so an atom that moved alone could be far faster. The root mean square of all the frequencies at Γ, with the three acoustic ones as zero, is 137 cm⁻¹."]}, "run_times": {"this_calculation": ["VASP, optB88-vdW forces in one displaced cell for Γ phonons, 2 runs (2 atoms, 7×7×7 k-mesh): 11 to 17 s each on 16 vCPUs (AMD EPYC)."]}}